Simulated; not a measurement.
{"material": "amorphous Si₈₁Zr₁₉ oxide", "nominal_atomic_percent": {"O": 66.67, "Si": 27.0, "Zr": 6.33}, "how_its_cells_were_made": "The learned potential PET-MAD-S 1.6 cooled 6 melts of about 100 atoms (starting temperature 4100 to 4500 K) at 90 to 99 K/ps, with its pressure corrected to DFT's, to 45% of their starting temperature, and then to 300 K in a few ps. VASP, in r²SCAN+rVV10 without spin, then relaxed each glass's atoms and volume at 0 K. Springs kept the hot anions from pairing. So fast a quench leaves more disorder than a real glass has, and the composition may really crystallise or unmix.", "cell": "Number 6 of 6. One cell's values scatter about the glass's.", "atoms_in_the_cell": {"O": 66, "Si": 27, "Zr": 6}, "structure": {"method": "A learned potential's quench, last relaxed in r²SCAN+rVV10 by our DFT code.", "cubic_cell_side_angstrom": 11.283, "positions_angstrom": {"O": [[7.41, 10.8, 6.52], [9.93, 3.08, 1.23], [5.03, 6.21, 6.5], [1.43, 7.39, 0.91], [4.8, 2.87, 8.41], [8.84, 4.32, 3.31], [11.05, 0.33, 3.65], [7.83, 1.17, 0.01], [9.55, 5.48, 6.33], [9.61, 7.92, 1.39], [7.53, 6.86, 7.43], [7.2, 10.9, 9.18], [3.06, 9.45, 8.42], [0.31, 1.73, 8.3], [10.54, 2.75, 3.92], [8.32, 1.71, 2.66], [3.02, 6.67, 4.45], [6.68, 4.42, 7.56], [2.65, 7.26, 6.95], [3.98, 10.84, 2.68], [10.09, 3.14, 9.93], [5.49, 2.7, 5.91], [5.51, 6.42, 9.01], [7.01, 1.75, 7.78], [5.39, 4.8, 11.01], [3.56, 4.02, 4.73], [1.58, 10.31, 2.29], [10.5, 10.39, 1.3], [7.86, 6.66, 4.05], [5.81, 11.27, 4.51], [3.74, 5.13, 2.28], [4.75, 2.12, 3.45], [10.52, 5.37, 0.13], [10.48, 6.61, 3.62], [3.37, 4.87, 9.27], [2.35, 3.25, 7.44], [0.5, 8.98, 7.8], [5.36, 6.79, 3.71], [0.67, 4.87, 2.7], [2.75, 2.23, 9.79], [0.74, 1.74, 5.8], [9.96, 7.11, 8.44], [8.03, 9.88, 4.05], [3.14, 9.47, 0.38], [1.35, 7.35, 9.27], [6.1, 8.82, 5.5], [2.06, 3.23, 0.77], [0.94, 4.84, 5.51], [9.39, 8.09, 6.03], [9.67, 0.49, 9.62], [6.17, 4.38, 4.06], [6.16, 0.5, 1.9], [3.76, 6.96, 10.89], [3.56, 9.74, 5.95], [6.5, 3.03, 1.28], [8.08, 4.46, 11.08], [1.79, 2.04, 3.44], [8.45, 9.87, 11.13], [3.66, 7.78, 2.13], [2.57, 0.59, 7.31], [5.05, 11.14, 7.71], [10.68, 8.79, 10.38], [0.54, 1.36, 10.88], [6.76, 5.63, 1.8], [2.88, 0.74, 0.64], [10.94, 9.06, 3.56]], "Si": [[2.03, 1.88, 11.2], [1.99, 8.28, 8.06], [5.15, 0.54, 3.16], [4.5, 5.78, 10.09], [0.04, 10.33, 2.7], [2.95, 7.88, 0.67], [3.33, 3.32, 8.81], [9.65, 4.04, 11.21], [6.04, 2.96, 7.4], [9.81, 9.21, 0.42], [10.77, 1.68, 9.69], [7.23, 1.6, 1.44], [9.37, 2.93, 2.74], [6.21, 5.98, 7.61], [1.48, 1.78, 7.21], [3.9, 6.5, 3.05], [9.11, 6.88, 7.05], [2.91, 10.65, 1.48], [0.46, 1.64, 4.22], [6.87, 10.19, 5.11], [11.13, 8.05, 9.03], [8.29, 11.25, 10.31], [5.04, 3.33, 4.51], [6.69, 5.8, 3.42], [6.65, 0.16, 7.78], [3.57, 10.59, 7.33], [6.69, 4.5, 0.64]], "Zr": [[4.38, 7.95, 5.57], [2.26, 3.79, 2.62], [10.34, 4.97, 4.6], [2.64, 5.28, 6.06], [11.13, 6.5, 1.63], [9.18, 8.24, 4.09]]}}, "density": {"method": "The volume that VASP's r²SCAN+rVV10 gave after the learned potential's quench.", "known_error": "It was 4% from the measured density (root mean square) in 45 oxide glasses and dense films.", "g_per_cm3": 2.73}, "thermal_conductivity": {"method": "Calculated by the harmonic theory of Allen and Feldman, in r²SCAN+rVV10 without spin, by our plane-wave PAW DFT code. That relaxed the cell's atoms again at its volume, to 0.003 eV/Å, and found its force constants by perturbation theory, at 500 eV and Γ. They were interpolated to 4×4×4 wavevectors, with the long-ranged forces of the Born charges. A mode's diffusivity sums its couplings to the others by the heat flux, and we gave that sum's delta function a Gaussian's standard deviation of 1.4 meV, which is four spacings of the lower half of the modes. The modes have Bose–Einstein statistics, and the structure is frozen at every temperature. Anharmonicity, the long free paths of sound waves, any electrons' heat and a film's interfaces are left out.", "known_error": "It usually reads low, and it failed its check on films. For about 55 bulk oxide glasses at room temperature, it gave a median 0.8 of the measured value, and 0.65 to 1.1 for eight in ten. About a quarter of those were measured as diffusivities, which we multiplied by our own heat capacities. For 19 oxide and nitride films the median was 0.8 too, but that range was 0.5 to 1.6, and it predicted the changes between one laboratory's films no better than assuming none. In–Zn and In–Ga–Zn oxides read 0.45 to 0.75, and no oxide of Hf or Zr could be checked. Other temperatures are nearly unchecked, and the cold values can be much lower still, as Si₃N₄'s was at 100 K.", "at_300_k_w_per_m_k": 0.868, "along_x_y_and_z_at_300_k_w_per_m_k": [0.925, 0.825, 0.855], "by_temperature_w_per_m_k": {"100 K": 0.455, "150 K": 0.621, "200 K": 0.731, "250 K": 0.81, "300 K": 0.868, "400 K": 0.948, "500 K": 0.998, "600 K": 1.03}}, "dielectric_response": {"method": "Perturbation theory in r²SCAN+rVV10 by our DFT code, on a shifted 2×2×2 mesh, with the ions' part from the harmonic modes at Γ. One soft mode can dominate that part in a cell.", "known_error": "These weren't themselves checked against measurements. In 356 oxide cells both constants were a median 2% above those of a method in VASP, whose static constant erred by about 25% against measured oxides. That one was 1.6 to 1.8 times too high for five of nine films with much La or Zr, and only 0.4 to 0.6 of the four highest measured constants, those of Nb₂O₅, SrTa₂O₆, LaLuO₃ and a bismuth borate.", "electronic_dielectric_constant": 2.47, "static_dielectric_constant": 5.38, "mean_born_charges_e": {"O": -1.76, "Si": 3.35, "Zr": 4.25}}, "run_times": ["r²SCAN+rVV10 relaxation, perturbation theory with a field and Allen–Feldman sums in our DFT code (99 atoms): 515 s on 16 vCPUs (AMD EPYC)."]}